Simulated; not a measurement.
{"formula": "FeGe2", "space_group": "I4/mcm", "property": "relaxed structure and ground state", "method": {"name": "LDA", "program": "dft", "in_general": "The crystal is relaxed with density functional theory in a plane-wave PAW code, using LDA, the local density approximation, with spin. DFT starts from a learned potential's guess (PET-MAD or PET-OMat) where that lies near the starting structure, and from the starting structure too where the guess goes far. A few collinear magnetic orders are tried wherever a moment survives, and the relaxation keeps the starting symmetry unless such an order lowers it. All this is at 0 K, for perfectly ordered crystals, without zero-point energy, spin–orbit coupling, a Hubbard U or long-range dispersion forces.", "caveats": ["Its PAW files were made for PBE, and in tests two programs' LDA formation energies typically differed by 0.01 eV per atom, and by 0.02 in oxides."]}, "structure": {"cell": {"a": 5.746, "c": 4.845}, "sites": [["Fe", "4a", 0, 0, 0.25], ["Ge", "8h", 0.1572, 0.6572, 0]], "relaxed_in": "LDA", "starting_structure": "a calculated one from the Materials Project", "before_relaxation": {"space_group": "I4/mcm", "cell": {"a": 5.919, "c": 4.903}, "sites": [["Fe", "4a", 0, 0, 0.25], ["Ge", "8h", 0.1549, 0.6549, 0]]}}, "values": {"volume_Å3_per_atom": 13.33, "density_g_per_cm3": 8.35, "formation_energy_eV_per_atom": -0.13, "band_gap_eV": 0.0, "magnetic_order": "antiferromagnetic", "net_spin_moment_μB_per_formula_unit": 0.0, "largest_atomic_spin_moment_μB": 1.08}, "notes_on_the_results": {"notes": ["Relaxed FeGe₂: space group I4/mcm, 6 atoms in the primitive cell, 13.33 Å³ per atom, 8.35 g/cm³", "Neighbours: Fe has 2 Fe at 2.42 Å and 8 Ge at 2.48 Å. Ge has 4 Fe at 2.48 Å and 3 Ge (1 at 2.55 and 2 at 2.85 Å).", "Formation energy: −0.130 eV per atom, from hcp Fe (space group P6_3/mmc; LDA puts this form 160 meV per atom lower than bcc Fe) and Ge (space group Fd-3m).", "Magnetism: antiferromagnetic, with no net moment. Spins are parallel out to 2.42 Å, and opposed in half of the Fe–Fe pairs at 4.06 Å and in half at 4.73 Å. The spins form alternating (110) layers, 4.1 Å apart. The moments within atomic spheres, whose radii are about 0.4 of each atom's shortest bond and so grow with it, are Fe ±1.08 μB.", "This is the lowest state found from 17 collinear starts. On the structure relaxed from parallel spins, rougher runs with fewer k-points give the states these energies in meV per Fe, by the share of Fe–Fe pairs that are opposed: this order (none at 2.43 Å, half at 4.06 Å and all at 5.74 Å), −16.0; none at 2.43 Å, 3/4 at 4.06 Å and half at 5.74 Å, −15.8; none at 2.43 Å, all at 4.06 Å and none at 5.74 Å, −12.3; none at 2.43 Å, half at 4.06 Å and half at 5.74 Å, −9.3; parallel, 0. With each relaxed and with the full k-points, this state lies 18.2 meV per Fe below parallel spins. The list leaves out further states, from +50 up.", "Band gap (LDA): none, so it is a metal. The density of states at the Fermi level, averaged over about 0.1 eV, is 0.38 per eV per atom."]}, "run_times": {"this_calculation": ["LDA single point, 18 runs: from 3 s (6 atoms, 5×5×5 k-mesh, spin-polarised) to 30 s (24 atoms, 108 k-points, spin-polarised, light settings) on 4 vCPUs, summing to 2.9 min.", "LDA single point, 6 runs (spin-polarised): from 6 s (12 atoms, 180 k-points, light settings) to 41 s (24 atoms, 384 k-points) on 16 vCPUs, summing to 77 s.", "LDA relaxation, 2 runs (6 atoms, 8×8×8 k-mesh): 7 s (5 steps) and 8 s (spin-polarised, 6 steps) on 4 vCPUs (AMD EPYC).", "LDA relaxation, 5 runs (spin-polarised): from 11 s (6 atoms, 1,008 k-points, 4 steps) to 33 s (24 atoms, 128 k-points, 6 steps) on 16 vCPUs, summing to 1.9 min.", "LDA single point, 3 runs (6 atoms, spin-polarised, light settings): from 13 s to 24 s (both of those: 360 k-points) on 4 vCPUs, summing to 56 s.", "LDA single point with band energies (12 atoms, 768 k-points, bands at 244 k-points, spin-polarised): 28 s on 16 vCPUs (Intel Xeon).", "Together these used 74 vCPU-minutes."]}}